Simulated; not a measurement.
{"step": "HCHO* → HCO* + H*", "face": "Ir(211)", "about": "Part of a network of reactions for the thermal atomic layer deposition of Ir on itself. The slab was cut from the crystal at rev-vdW-DF2's lattice (a = 3.859 Å), and is 8.5 Å thick, with its lowest 50% of atoms held. It has (111) terraces three atoms wide, between (100) steps. In rev-vdW-DF2's tests of this slab with Cl, CO and an adatom, a finer k-mesh than the energies' moved an energy of adsorption by up to 0.008 eV (0.4%), a wider cell (where the site was the same) by 0.009 eV (0.5%), and more held layers by 0.02 eV (1.2%), where the percentages are of those energies' mean size.", "method": "Plane-wave PAW DFT in our DFT code. rev-vdW-DF2 made the structures and vibrations, from starts that learned potentials proposed, and r²SCAN+rVV10, optB88-vdW and RPBE are single points on those structures. optB88-vdW is close kin to rev-vdW-DF2, so their agreement shows little, and RPBE has no dispersion, so it binds large fragments too weakly. A star marks what is adsorbed. Each fragment is alone in its cell on a clean face, where a film that grows is crowded and rough. Energies are electronic, with no zero-point energy unless they say so. The slab is Ir72, with its lowest 36 atoms held, in a cell of 1.09 nm² by 25 Å, with a dipole correction. Its k-mesh is 2×2 shifted for structures and 3×3 shifted for energies, which are extrapolated from a Gaussian smearing of 0.2 eV. Each energy had a search for lower electronic states. rev-vdW-DF2's also tested for a magnet, and the other methods have spin only where it found one. Wavenumbers are with the slab held still, so by the reduced mass the stretch of a bond to one of its atoms is too low, by up to about half where that atom is much the lighter. Reactants and products are each at their lowest found, and apart, from runs that aren't among those timed here. Free molecules and solids were relaxed in rev-vdW-DF2 too, in cells and meshes of their own, and each method has one cutoff for them and the slab. Atoms count as bonded within 1.22 times the sum of their covalent radii plus 0.1 Å, and hollows of different stacking aren't told apart.", "search": "The learned potential PET-MAD began 18 scans and 40 guesses with the bonds half made, and refined the lowest, which it also tried at 24 other places. Another learned potential climbed from 32 copies of the lowest tops. DFT tried 2 of the lowest paths, and a lower one may exist. Moves between sites and conformers are taken to be faster than the step. One calculator jumped between all these structures, which is the likely cause of any warning on its trajectory's energy.", "known_errors": ["Against 15 barriers of small molecules on Ru, Rh, Ir and NiAl, derived from measurements (three are those of functionals that match molecular beams, one of them RPBE), the mean absolute error was 0.41 eV (46% of the mean size) in rev-vdW-DF2, 0.50 (55%) in r²SCAN+rVV10, 0.35 (39%) in optB88-vdW and 0.16 (18%) in RPBE. On average rev-vdW-DF2 put the 7 from the gas 0.56 eV (77%) too low, the 5 splittings on the surface 0.29 eV (31%) too low and the 3 recombinations 0.28 eV (22%) too high. In rev-vdW-DF2, 29 differences between them of over 0.2 eV (0.87 on average) were 58% off, and 86% had the right sign. So rev-vdW-DF2 missed our pass mark (0.2 eV and 25%, with differences under 50% off and 85% right in sign). RPBE met it. Trends between faces are barely tested. No measured case had a halogen, a precursor or a large ligand, or was on Mo or a silicide.", "A random 162 steps were searched again on PET-MAD alone, about three times as hard and from another seed. In rev-vdW-DF2 its top was over 0.1 eV lower (about 14% of a typical barrier) in 24, and that much higher in 11. Only 10 of the lower ones were converged saddles that lead to the products, and those were at most 0.5 eV lower.", "As a test of the program alone, VASP made r²SCAN+rVV10 single points on the same structures for 1099 steps of smaller fragments without spin. Its barriers differed from our DFT code's by a mean 0.004 eV (0.6% of their mean size), and by at most 0.03."], "outcome": "The top is a saddle that was converged on DFT's forces, with a negative curvature along its mode. DFT relaxations from its two sides gave the structures before and after it. Those could stop at 0.05 eV/Å, so either may be a shelf and no true minimum.", "top_above_the_reactants_eV": {"rev-vdW-DF2": 0.16, "r²SCAN+rVV10": 0.1, "optB88-vdW": 0.21, "RPBE": 0.2, "range": "0.11 eV, 66% of their mean size (0.11 eV without RPBE)"}, "top_above_the_free_molecule_eV": {"rev-vdW-DF2": -1.64, "r²SCAN+rVV10": -1.95, "optB88-vdW": -1.54, "RPBE": -1.0, "range": "0.95 eV, 62% of their mean size (0.41 eV without RPBE)", "signs": "agree"}, "reaction_energy_eV": {"rev-vdW-DF2": -0.66, "r²SCAN+rVV10": -0.77, "optB88-vdW": -0.62, "RPBE": -0.64, "range": "0.15 eV, 22% of their mean size (0.15 eV without RPBE)", "signs": "agree"}, "rates": {"about": "By transition-state theory, at kT/h over the highest in free energy of the top and the two sides, with no tunnelling, diffusion or count of equivalent paths. Where two fragments meet, a constant is per site, and is to be multiplied by both coverages. The adsorbate's atoms vibrate harmonically on a rigid slab, with imaginary modes and those under 50 cm⁻¹ raised to that, which understates the entropy of what is loosely bound.", "°C": [200, 300, 400], "forward": {"rev-vdW-DF2_zero_point_change_to_the_top_eV": -0.11, "rev-vdW-DF2_prefactor_over_the_top_at_300_°C_per_s": "6.4e+12", "log10_rate_constant_per_s": {"rev-vdW-DF2": [12.1, 12.3, 12.4], "r²SCAN+rVV10": [12.9, 12.9, 12.9], "optB88-vdW": [11.6, 11.8, 12.0], "RPBE": [11.8, 12.0, 12.2], "range": [1.3, 1.1, 0.9], "range_without_RPBE": [1.3, 1.1, 0.9]}}, "backward": {"rev-vdW-DF2_zero_point_change_to_the_top_eV": 0.01, "rev-vdW-DF2_prefactor_over_the_top_at_300_°C_per_s": "5.5e+12", "log10_rate_constant_per_s": {"rev-vdW-DF2": [3.9, 5.4, 6.5], "r²SCAN+rVV10": [3.4, 5.0, 6.2], "optB88-vdW": [3.7, 5.3, 6.4], "RPBE": [3.6, 5.3, 6.4], "range": [0.5, 0.4, 0.3], "range_without_RPBE": [0.5, 0.4, 0.3]}}, "from_the_gas": {"about": "Of an ideal gas that is trapped at every collision, and then either leaves or takes this step, on 15 sites a nm².", "collisions_per_site_and_s_at_10_Pa": [15000.0, 13000.0, 12000.0], "log10_chance_per_collision": {"rev-vdW-DF2": [0.0, 0.0, 0.0], "r²SCAN+rVV10": [0.0, 0.0, 0.0], "optB88-vdW": [0.0, 0.0, 0.0], "RPBE": [0.0, 0.0, 0.0], "range": [0.0, 0.0, 0.0], "range_without_RPBE": [0.0, 0.0, 0.0]}}}, "in_rev-vdW-DF2": {"apart": {"HCHO*": "C to 1 Ir; O to 1 Ir", "HCO*": "C to 1 Ir; O to 1 Ir", "H*": "H to 2 Ir"}, "along_the_path": {"before": {"eV_against_the_top_on_the_structures_mesh": -0.17, "parting_C1–H3_Å": 1.11, "bonded": "C to 1 Ir; O to 1 Ir"}, "top": {"eV_against_the_top_on_the_structures_mesh": 0.0, "parting_C1–H3_Å": 1.37, "bonded": "C to 1 Ir; H to 1 Ir; O to 1 Ir"}, "after": {"eV_against_the_top_on_the_structures_mesh": -0.75, "parting_C1–H3_Å": 2.46, "bonded": "C to 1 Ir; H to 2 Ir; O to 1 Ir"}}, "at_the_top": {"bonds_to_the_slab_Å": {"C1–Ir(s)": [2.01], "H3–Ir(s)": [1.73], "O4–Ir(s)": [2.08]}, "own_bonds_Å": {"C1–H2": 1.1, "C1–H3": 1.37, "C1–O4": 1.28}, "bader_charge_e": -0.28, "bader_charges_e": {"C1": 0.63, "H2": 0.09, "H3": 0.0, "O4": -1.01}, "work_function_eV": {"clean": 5.53, "with_it": 5.25}, "d_band_centre_of_the_bonded_atoms_when_clean_eV": -1.9, "largest_move_of_a_slab_atom_Å": 0.08, "wavenumbers_cm-1": "381i 93 236 299 403 592 767 984 1243 1321 1754 2954", "structure_Å": "C1 0.00 0.00 1.77; H2 -0.02 0.83 2.50; H3 -1.26 -0.53 1.73; O4 0.96 -0.85 1.89; Ir(s) -1.09 -0.05 0.08; Ir(s) 1.07 -1.81 0.05"}}, "notes": ["No barrier was sought between the gas and its adsorbed state."], "run_times": ["a search for a fragment's poses with the learned potential PET-MAD (76 atoms): 125 s on 16 vCPUs (AMD EPYC).", "a search for a step's saddles with the learned potential PET-MAD (76 atoms): 899 s on 16 vCPUs (Intel Xeon).", "rev-vdW-DF2 search for a saddle and its ends in our DFT code, with the learned potential PET-MAD choosing the steps (76 atoms): 799 s on 16 vCPUs (AMD EPYC).", "rev-vdW-DF2 relaxation of a slab in our DFT code (72 atoms): 37 s on 16 vCPUs (AMD EPYC).", "rev-vdW-DF2 single point on a slab in our DFT code, with a search for lower electronic states, 3 runs (72 to 76 atoms): 23 to 477 s each on 16 vCPUs (AMD EPYC, Intel Xeon).", "r²SCAN+rVV10 single point on a slab in our DFT code, with a search for lower electronic states, 2 runs (72 to 76 atoms): 120 to 556 s each on 16 vCPUs (AMD EPYC, Intel Xeon).", "optB88-vdW single point on a slab in our DFT code, with a search for lower electronic states, 2 runs (72 to 76 atoms): 48 to 111 s each on 16 vCPUs (AMD EPYC, Intel Xeon).", "RPBE single point on a slab in our DFT code, with a search for lower electronic states, 2 runs (72 to 76 atoms): 37 to 94 s each on 16 vCPUs (AMD EPYC, Intel Xeon).", "searches for saddles and their ends with a learned potential, and not DFT (76 atoms): 20 s on one shared H100.", "rev-vdW-DF2 force constants of an adsorbate by finite differences in our DFT code (76 atoms): 374 s on 16 vCPUs (AMD EPYC)."]}